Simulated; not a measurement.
{"formula": "BaBi", "space_group": "P6_3/mmc", "property": "relaxed structure and formation energy", "method": {"name": "r²SCAN+rVV10", "program": "dft"}, "notes": ["A learned potential took the relaxation's first steps, and DFT finished it. No distortion of lower symmetry was looked for, except any that an order of spins or orbitals brings, so the crystal may be unstable against one.", "The hull is built from a list of measured and predicted phases of these elements, in the same method. Most of those were relaxed by a learned potential and then loosely by DFT, which in a few left the potential's cell as it was.", "Without spin–orbit coupling, which lowers free atoms of Tl, Pb, Bi and Po, the cohesive energy is too high.", "The states at the Fermi level are averaged over about 0.1 eV.", "The formation energy is relative to bcc Ba and rhombohedral Bi.", "Our list of phases has no other structure of this formula, so none was compared."], "structure": {"cell": {"a": 5.503, "c": 6.8}, "sites": [["Ba", "2c", "1/3", "2/3", 0.25], ["Bi", "2a", 0, 0, 0]], "relaxed_in": "r²SCAN+rVV10", "before_relaxation": {"source": "a calculated one from the Alexandria database", "space_group": "P6_3/mmc", "cell": {"a": 5.59, "c": 6.796}, "sites": [["Ba", "2c", "1/3", "2/3", 0.25], ["Bi", "2a", 0, 0, 0]]}}, "values": {"formation_energy_eV_per_atom": -1.075, "energy_above_hull_meV_per_atom": 31, "cohesive_energy_eV_per_atom": 3.46, "band_gap_eV": 0.0, "states_at_fermi_level_per_eV_per_atom": 0.36, "unenhanced_sommerfeld_coefficient_mJ_per_K2_per_mol_of_atoms": 0.85, "density_g_per_cm3": 6.45, "volume_Å3_per_atom": 44.58, "magnetic_order": "none", "formation_energy_with_spin_orbit_eV_per_atom": -1.077, "band_gap_with_spin_orbit_eV": 0.0, "states_at_fermi_level_with_spin_orbit_per_eV_per_atom": null, "dimensions_of_bonding": 3, "is_polar": false, "nearest_neighbours_Å": {"Bi–Bi": 3.4, "Ba–Bi": 3.6}, "neighbours": {"Ba": "6 Bi at 3.60 Å", "Bi": "2 Bi at 3.40 Å and 6 Ba at 3.60 Å"}, "lowest_mixture_of_other_formulas": [{"formula": "Ba11Bi10", "space_group": "Immm", "share_of_atoms": 0.808, "formation_energy_eV_per_atom": -1.142, "structure_is_by_analogy": true}, {"formula": "Ba2Bi3", "space_group": "Immm", "share_of_atoms": 0.192, "formation_energy_eV_per_atom": -0.952, "structure_is_from": "the Materials Project"}], "energy_above_that_mixture_meV_per_atom": 31}, "notes_on_the_results": {"notes": ["The values with spin–orbit coupling rest on a further run, with no atom moved. All the others leave it out. Its states at the Fermi level have no value with spin–orbit coupling, since the further runs, on their own k-points, don't agree well enough with the ground state.", "The relaxed crystal is itself among the listed phases, one from Alexandria.", "The relaxation ended with a net 0.10 μB in its cell of 4 atoms, which counts as only a trace, so the final run had no spin."], "on_the_method": {"known_error": "On compounds with a large volume per atom in our tests, it missed measured formation enthalpies by 0.06 eV per atom and volumes by 1.7% on average. Its competing phases and elements may have used any of our builds. Put on one zero, their energies agreed within 0.13 meV per atom in nine of ten, but about one magnetic run in fifty ended in another state."}}, "run_times": {"relaxation_and_ground_state": ["The learned potential PET-MAD, first guess at the structure, which DFT may not use (4 atoms): 12 s on 4 vCPUs (Intel Xeon).", "r²SCAN+rVV10 single point, 3 runs (4 atoms): from 6 s (245 k-points, light settings) to 8 s (245 k-points, spin-polarised, light settings) on 4 vCPUs (AMD EPYC), summing to 22 s.", "r²SCAN+rVV10 relaxation, 3 runs (4 atoms): from 11 s to 12 s (both of those: 294 k-points, spin-polarised, 5 steps) on 16 vCPUs (AMD EPYC), summing to 34 s.", "r²SCAN+rVV10 single point with band energies (4 atoms, 294 k-points, bands at 114 k-points): 10 s on 4 vCPUs (AMD EPYC).", "r²SCAN+rVV10 single point with density of states (4 atoms, 1,089 k-points): 20 s on 4 vCPUs (AMD EPYC).", "r²SCAN+rVV10+SOC single point with density of states (4 atoms, 1,089 k-points): 15 s on 16 vCPUs (AMD EPYC).", "Together these used 17 vCPU-minutes."]}}